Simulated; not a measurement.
{"about": "The threshold displacement energy is the least kinetic energy that one atom of a crystal has to be given for a defect to be left behind. It decides which ions and electrons damage the crystal in plasma etching, ion implantation and electron microscopy, and it depends strongly on the direction of the kick.", "case": "Mg, bonded to 6 O, in MgO (rock salt structure), kicked in one direction (random direction 5, along [−1 −0.88 −0.23], 42° from pointing at a bonded neighbour)", "series": ["Displacing Mg, bonded to 6 O, in MgO (rock salt structure), as the kick's direction (indexed in cubic axes) changes", "Displacing an atom A, bonded to 6 X, in crystals AX of the rock salt structure, with the kick's direction fixed (random direction 5, along [−1 −0.88 −0.23], 42° from pointing at a bonded neighbour), as the crystal changes"], "method": "Born–Oppenheimer molecular dynamics in r²SCAN, in VASP (plane waves to 400 eV, the PAW files Mg_pv, O_GW_new, the Γ point alone, no spin, and Gaussian smearing of 0.1 eV), in a cell of 184 atoms at the lattice constants of r²SCAN. One atom of the relaxed crystal is given the kick, and our own velocity Verlet integrator moves the atoms on VASP's forces. Friction on the half of the atoms that lie farthest from the kick stands in for the rest of the crystal. A trajectory ends once every atom is back on a site of its own element, though not necessarily its first one, or once the damage has stopped changing. What is left is then relaxed, and counts as damage if an atom is still out of place and the cell lies over 0.5 eV above the perfect one. The kick is raised in strides of 20%, or more while no atom gets far, and the first stride that leaves damage is halved. Where an atom first went over 1.8 bonds and came back, at under two thirds of the threshold, the kicks 9.5% on either side are tried too. With the plain file Mg, which other directions use, two Mg atoms came within 1.25 Å, where that file's repulsion is over a fifth too weak.", "limits": "The nuclei are classical and start at rest, with no thermal or zero-point motion, which would blur the threshold. The electrons stay in their lowest state without spin, so excited states and doping play no part. The cell as a whole is neutral, though a vacancy and an interstitial in it can take opposite charges. Damage counts as lasting if it's still there at the end, however small the barrier to its healing, so much of it may not survive at room temperature. A stronger kick doesn't always leave more damage, and a narrow window of damage can be missed between the kicks that were tried, or below them.", "tests_of_the_method": "The cell's size, the friction and the rules for ending a trajectory were tested without DFT, on 180 thresholds in eight classical models of Si, diamond, SiC, GaN, CdTe, quartz and MgO, against longer runs in cells of about 4,000 atoms with no friction, and with the damage relaxed in both. Of the thresholds for any damage, 60% were the same and 86% within 20%, but 8% differed by over a factor of 1.5, and those for a vacancy and an interstitial did about as well. In the same models a search in steps of 9.5% found a lower window of damage in a tenth of the cases, a median 30% lower. The PAW files' errors at short range are from two free atoms' energy in r²SCAN, in VASP at 400 eV, less that with all electrons, in PySCF. Of 24 relaxed vacancy–interstitial pairs that were drawn at random (in Al2O3, AlN, GaAs, Ge, MgO, Si3N4, SiC, SiGe, SiO2), and run for 0.5 ps at about 250 K, 24 lasted. ", "lab_check": "In oxides this method missed its check against measurements. It sets r²SCAN's least threshold for a vacancy and an interstitial, over 10 to 16 directions, against one study's least threshold for each atom, as measured by irradiation with electrons: Al in Al2O3, 16.4 against 18 eV (−9%, Radiation Effects 74, 181 (1983)); O in Al2O3, 21.6 against 76 eV (−72%, Radiation Effects 74, 181 (1983)); O in MgO, 19.7 against 49 eV (−60%, J. Chem. Phys. 90, 807 (1989)). Other measurements for O in Al2O3 run from 40 to 90 eV. The median error is 60%, against a pass mark of 25%. Of the 3 pairs whose measured values differ by a factor of 1.5 or more, 3 are in the right order, against a mark of 80%, and the error in their log ratios is 81% of those ratios' size, against a mark of 50%. That is 3 of the 6 atoms that were planned, and the rest were left out for their cost and their little use in chips. Our damage may be among any element and has to last only a picosecond or less, whereas a measurement is put down to one element, and sees only defects that last far longer. The cause of the miss isn't known. These lowest pairs were each run for 0.5 ps at about 280 K and at 890 K. That of O in Al2O3 healed in one of its two runs, but the next lowest, at 23.7 eV, lasted, as did the other two.", "crystal_in_r²SCAN": {"name": "MgO (rock salt structure)", "axes_in_which_directions_are_indexed_Å": {"a": [4.195, 0.0, 0.0], "b": [0.0, 4.195, 0.0], "c": [0.0, 0.0, 4.195]}, "volume_per_atom_Å³": 9.23, "masses_Da": {"Mg": 24.3, "O": 16.0}, "shortest_distance_between_the_supercell's_images_Å": 12.9, "the_struck_atom's_bonds_Å": {"O": [2.09, 2.09, 2.1, 2.1, 2.1, 2.1]}, "the_struck_atom's_Bader_charge": 1.73, "mean_Bader_charges": {"Mg": 1.73, "O": -1.73}}, "direction": {"name": "random direction 5, along [−1 −0.88 −0.23], 42° from pointing at a bonded neighbour", "unit_vector": [-0.741, -0.649, -0.174], "atoms_near_its_line": [{"element": "O", "ahead_Å": 0.36, "aside_Å": 2.06}, {"element": "O", "ahead_Å": 1.36, "aside_Å": 1.6}, {"element": "O", "ahead_Å": 1.55, "aside_Å": 1.41}, {"element": "Mg", "ahead_Å": 2.91, "aside_Å": 0.56}, {"element": "O", "ahead_Å": 3.28, "aside_Å": 1.56}, {"element": "O", "ahead_Å": 4.27, "aside_Å": 1.93}, {"element": "O", "ahead_Å": 4.47, "aside_Å": 1.42}, {"element": "Mg", "ahead_Å": 4.83, "aside_Å": 1.74}]}, "threshold_displacement_energy_in_r²SCAN": {"for_any_lasting_damage": {"eV": 70.8, "between_eV": [67.5, 74.0]}, "for_a_vacancy_and_an_interstitial": {"eV": 70.8, "between_eV": [67.5, 74.0]}, "about": "Each is the middle of the two kicks that it lies between. The second needs an empty site: one that is left over when as many sites as possible are each given an atom of their own, within 0.8 of their shortest bond, or 0.65 for an atom of another element that has a nearer site. The second is usually sought up to three times the first, or 153 eV. The first also counts switched bonds and swapped atoms, if they cost over 0.5 eV. Either counts damage among any of the crystal's elements, and not only the struck one."}, "kicks_tried_in_r²SCAN": [{"kick_eV": 11.9, "outcome": "no damage: the crystal healed", "farthest_move_of_the_struck_atom_Å": 1.45, "most_kinetic_energy_of_another_atom_eV": 1.9, "fs": 110, "steps": 44, "drift_in_energy_as_percent_of_the_kick": 2.0}, {"kick_eV": 14.3, "outcome": "no damage: the crystal healed", "farthest_move_of_the_struck_atom_Å": 1.63, "most_kinetic_energy_of_another_atom_eV": 2.6, "fs": 115, "steps": 48, "drift_in_energy_as_percent_of_the_kick": 1.6}, {"kick_eV": 17.2, "outcome": "no damage: the crystal healed", "farthest_move_of_the_struck_atom_Å": 1.81, "most_kinetic_energy_of_another_atom_eV": 3.6, "fs": 97, "steps": 44, "drift_in_energy_as_percent_of_the_kick": 1.8}, {"kick_eV": 20.6, "outcome": "no damage: the crystal healed", "farthest_move_of_the_struck_atom_Å": 1.97, "most_kinetic_energy_of_another_atom_eV": 4.9, "fs": 112, "steps": 52, "drift_in_energy_as_percent_of_the_kick": 1.0}, {"kick_eV": 24.8, "outcome": "no damage: the crystal healed", "farthest_move_of_the_struck_atom_Å": 2.13, "most_kinetic_energy_of_another_atom_eV": 6.7, "fs": 113, "steps": 56, "drift_in_energy_as_percent_of_the_kick": 0.6}, {"kick_eV": 29.7, "outcome": "no damage: the crystal healed", "farthest_move_of_the_struck_atom_Å": 2.27, "most_kinetic_energy_of_another_atom_eV": 9.2, "fs": 123, "steps": 66, "drift_in_energy_as_percent_of_the_kick": 0.7}, {"kick_eV": 35.7, "outcome": "no damage: the crystal healed", "farthest_move_of_the_struck_atom_Å": 2.41, "most_kinetic_energy_of_another_atom_eV": 12.4, "fs": 128, "steps": 78, "drift_in_energy_as_percent_of_the_kick": 1.0}, {"kick_eV": 42.8, "outcome": "no damage: the crystal healed", "farthest_move_of_the_struck_atom_Å": 2.55, "most_kinetic_energy_of_another_atom_eV": 16.2, "fs": 184, "steps": 104, "drift_in_energy_as_percent_of_the_kick": 1.2}, {"kick_eV": 51.4, "outcome": "no damage: the crystal healed", "farthest_move_of_the_struck_atom_Å": 2.89, "most_kinetic_energy_of_another_atom_eV": 20.8, "fs": 252, "steps": 130, "drift_in_energy_as_percent_of_the_kick": 0.6}, {"kick_eV": 61.6, "outcome": "no damage: the crystal healed", "farthest_move_of_the_struck_atom_Å": 3.13, "most_kinetic_energy_of_another_atom_eV": 26.2, "fs": 258, "steps": 139, "drift_in_energy_as_percent_of_the_kick": 0.8}, {"kick_eV": 67.5, "outcome": "no damage: the crystal healed", "farthest_move_of_the_struck_atom_Å": 3.24, "most_kinetic_energy_of_another_atom_eV": 29.2, "fs": 214, "steps": 134, "drift_in_energy_as_percent_of_the_kick": 0.1}, {"kick_eV": 74.0, "outcome": "damage (empty sites: 1 Mg; atoms between sites or sharing one: 1 Mg)", "farthest_move_of_the_struck_atom_Å": 3.38, "most_kinetic_energy_of_another_atom_eV": 32.4, "stored_energy_eV": 10.02, "fs": 507, "steps": 218, "drift_in_energy_as_percent_of_the_kick": 0.6}], "course_of_the_weakest_damaging_kick_in_r²SCAN": {"kick_eV": 74.0, "columns": ["fs", "the struck atom's distance from its site, Å", "its kinetic energy, eV", "the cell's potential energy, eV"], "rows": [[3.25, 0.78, 69.49, 4.45], [4.67, 1.11, 64.65, 9.05], [7.12, 1.64, 54.9, 17.06], [10.34, 2.23, 29.33, 30.63], [15.16, 2.75, 10.94, 25.46], [22.96, 3.07, 1.47, 30.42], [33.76, 3.29, 1.09, 35.59], [52.21, 3.37, 0.93, 43.99], [76.34, 3.18, 1.13, 43.3], [114.14, 2.75, 0.65, 34.14], [173.23, 2.57, 0.43, 32.02], [258.32, 2.88, 0.16, 25.73], [386.51, 2.87, 0.02, 20.81]], "highest_potential_energy": {"eV": 47.94, "as_percent_of_the_kick": 65, "fs": 45.8, "the_struck_atom's_distance_from_its_site_Å": 3.38}, "most_kinetic_energy_of_another_atom": {"element": "Mg", "eV": 32.4, "fs": 15.2}, "closest_approaches_Å": {"Mg–Mg": 1.12, "Mg–O": 1.21, "O–O": 1.71}, "error_of_the_PAW_files_for_two_free_atoms_that_close_as_percent_of_the_kick": {"Mg–Mg": 0.8, "Mg–O": 0.5}}, "what_it_leaves_in_r²SCAN": {"kick_eV": 74.0, "the_struck_atom_ends": "on another site of its own element, 2.9 Å from its start", "empty_sites": [{"element": "Mg", "from_the_struck_atom's_site_Å": 0.0}], "atoms_out_of_place": 1, "those_atoms": [{"atom": "another Mg (number 26)", "moved_Å": 1.85, "nearest_site": "O", "from_that_site_Å": 1.79, "from_the_nearest_empty_site_or_its_periodic_image_Å": 5.42, "neighbours_Å": [["O", 1.83], ["O", 1.83], ["O", 1.84], ["O", 1.84], ["Mg", 2.25], ["Mg", 2.26], ["Mg", 2.27], ["Mg", 2.28]]}], "atoms_that_took_a_like_atom's_site": 2, "stored_energy_eV": 10.02, "stored_as_percent_of_the_kick": 14}, "energies_by_method": {"about": "Single points in VASP, without spin, on the r²SCAN structures from the kick of 74.0 eV, each less the perfect cell's energy in the same method. They show how far the methods agree on the energies behind the threshold, and aren't thresholds themselves.", "potential_energy_of_its_highest_frame": {"r²SCAN": {"eV": 47.94}, "PBEsol": {"eV": 45.16, "percent_over_r²SCAN": -5.8}, "RPBE": {"eV": 47.66, "percent_over_r²SCAN": -0.6}, "HSE06": {"eV": 47.26, "percent_over_r²SCAN": -1.4}, "with_other_settings": {"r²SCAN on four k-points": {"eV": 47.94, "percent_over_r²SCAN": 0.0}, "r²SCAN at 900 eV, with the PAW files Mg_pv, O_h_GW": {"eV": 48.16, "percent_over_r²SCAN": 0.5}}, "the_methods_agree_on_its_sign": true}, "energy_stored_in_the_relaxed_damage": {"r²SCAN": {"eV": 10.02}, "PBEsol": {"eV": 9.73, "percent_over_r²SCAN": -2.9}, "RPBE": {"eV": 10.3, "percent_over_r²SCAN": 2.8}, "HSE06": {"eV": 9.79, "percent_over_r²SCAN": -2.3}, "with_other_settings": {"r²SCAN on four k-points": {"eV": 10.02, "percent_over_r²SCAN": 0.0}, "r²SCAN at 900 eV, with the PAW files Mg_pv, O_h_GW": {"eV": 10.09, "percent_over_r²SCAN": 0.7}}, "the_methods_agree_on_its_sign": true}, "spin": "In r²SCAN, a start from parallel moments on the atoms around the damage finds no lower state with spin."}, "projectiles_from_r²SCAN's_threshold_for_any_damage": {"about": "The least energy with which each could hand a free atom of this element 70.8 eV, in one head-on collision. These aren't a real ion's thresholds: it loses energy on its way in and pushes on several atoms at once, but in a compound can hand on more by way of another element's atom.", "ions_eV": {"H": 463.0, "He": 146.0, "B": 83.1, "F": 71.9, "Ar": 75.3, "As": 95.7, "Xe": 134.0}, "electron_keV": 520.0}, "repeats": [{"method": "RPBE in place of r²SCAN, at its own lattice constants", "about": "Its search began at the main one's two deciding kicks, and has the same steps of 9.5%, so a smaller change may not show. Even two runs of one kick with the same settings can end differently, as tiny differences grow, so a change needn't come from what was altered.", "threshold_for_any_lasting_damage_eV": 44.8, "percent_over_the_main_one": -37, "kicks_that_left_no_damage_eV": [39.1, 42.8], "kicks_that_left_damage_eV": [46.9, 56.3, 67.5, 74.0]}], "doubts": ["Some of these results are doubtful; see the notes after them."], "structures": {"about": "Lengths are in Å, positions are Cartesian, and atoms are counted from 0.", "primitive_cell": {"symbols": ["Mg", "O"], "cell": [[0.0, 2.0975, 2.0975], [2.0975, 0.0, 2.0975], [2.0975, 2.0975, 0.0]], "positions": [[0.0, 0.0, 0.0], [2.0975, 2.0975, 2.0975]]}, "struck_atom_of_the_primitive_cell": 0, "supercell_in_primitive_vectors": [[5, -2, -3], [3, 3, -2], [4, -2, 2]], "struck_atom_of_the_supercell": {"number": 0, "starts_at": [0.0, 0.0, 0.0]}, "supercell_after_the_kick_of_74.0_eV": {"symbols": ["Mg", "O", "Mg", "O", "Mg", "O", "Mg", "O", "Mg", "O", "Mg", "O", "Mg", "O", "Mg", "O", "Mg", "O", "Mg", "O", "Mg", "O", "Mg", "O", "Mg", "O", "Mg", "O", "Mg", "O", "Mg", "O", "Mg", "O", "Mg", "O", "Mg", "O", "Mg", "O", "Mg", "O", "Mg", "O", "Mg", "O", "Mg", "O", "Mg", "O", "Mg", "O", "Mg", "O", "Mg", "O", "Mg", "O", "Mg", "O", "Mg", "O", "Mg", "O", "Mg", "O", "Mg", "O", "Mg", "O", "Mg", "O", "Mg", "O", "Mg", "O", "Mg", "O", "Mg", "O", "Mg", "O", "Mg", "O", "Mg", "O", "Mg", "O", "Mg", "O", "Mg", "O", "Mg", "O", "Mg", "O", "Mg", "O", "Mg", "O", "Mg", "O", "Mg", "O", "Mg", "O", "Mg", "O", "Mg", "O", "Mg", "O", "Mg", "O", "Mg", "O", "Mg", "O", "Mg", "O", "Mg", "O", "Mg", "O", "Mg", "O", "Mg", "O", "Mg", "O", "Mg", "O", "Mg", "O", "Mg", "O", "Mg", "O", "Mg", "O", "Mg", "O", "Mg", "O", "Mg", "O", "Mg", "O", "Mg", "O", "Mg", "O", "Mg", "O", "Mg", "O", "Mg", "O", "Mg", "O", "Mg", "O", "Mg", "O", "Mg", "O", "Mg", "O", "Mg", "O", "Mg", "O", "Mg", "O", "Mg", "O", "Mg", "O", "Mg", "O", "Mg", "O", "Mg", "O"], "cell": [[-10.4877, 4.1951, 6.2926], [2.0975, 2.0975, 12.5853], [0.0, 12.5853, 4.1951]], "positions": [[-2.02, -2.01, -0.01], [2.05, 2.11, 2.11], [-0.03, 2.04, 2.03], [2.1, 4.19, 4.19], [-0.01, 6.31, 2.08], [2.11, 8.37, 4.19], [-2.08, 2.09, 4.2], [0.0, 4.2, 6.3], [0.0, 4.19, 4.18], [2.09, 6.29, 6.29], [-0.01, 2.1, 6.31], [2.1, 4.21, 8.38], [-4.17, 4.19, 4.14], [-2.07, 6.3, 6.29], [-2.05, 6.3, 4.14], [0.01, 8.38, 6.31], [0.02, 8.38, 4.2], [2.1, 10.5, 6.28], [-2.06, 4.19, 6.28], [-0.01, 6.29, 8.4], [0.01, 6.29, 6.31], [2.1, 8.39, 8.38], [0.04, 4.18, 8.42], [2.11, 6.31, 10.47], [-6.44, 3.88, 5.97], [-4.2, 6.31, 8.4], [-5.27, 5.24, 7.35], [-2.11, 8.39, 8.39], [-2.01, 8.47, 6.29], [0.0, 10.48, 8.41], [0.0, 10.58, 6.24], [2.11, 12.59, 8.41], [-3.96, 3.92, 8.66], [-2.11, 6.29, 10.48], [-2.07, 6.3, 8.4], [0.0, 8.39, 10.48], [0.01, 8.4, 8.39], [2.1, 10.49, 10.49], [-2.03, 4.19, 10.56], [-0.01, 6.32, 12.58], [0.02, 6.29, 10.49], [2.1, 8.4, 12.58], [0.08, 4.14, 12.6], [2.08, 6.32, 14.7], [-8.49, 6.23, 6.28], [-6.3, 8.45, 8.41], [-6.31, 8.43, 6.28], [-4.19, 10.49, 8.4], [-4.17, 10.54, 6.28], [-2.11, 12.59, 8.42], [-2.03, 12.59, 6.24], [-0.02, 14.7, 8.43], [-8.49, 4.19, 8.31], [-6.31, 6.31, 10.54], [-6.55, 6.56, 8.65], [-4.2, 8.38, 10.49], [-4.19, 8.43, 8.4], [-2.1, 10.48, 10.49], [-2.09, 10.51, 8.39], [-0.01, 12.58, 10.5], [-0.01, 12.58, 8.42], [2.09, 14.68, 10.49], [-6.32, 4.18, 10.51], [-4.19, 6.3, 12.58], [-4.19, 6.3, 10.53], [-2.1, 8.4, 12.58], [-2.08, 8.39, 10.48], [0.0, 10.49, 12.58], [0.0, 10.48, 10.49], [2.1, 12.57, 12.57], [-4.19, 4.2, 12.61], [-2.1, 6.3, 14.67], [-2.07, 6.29, 12.58], [0.0, 8.4, 14.67], [0.0, 8.4, 12.57], [2.1, 10.48, 14.67], [-2.08, 4.19, 14.66], [-0.01, 6.31, 16.79], [0.01, 6.29, 14.66], [2.1, 8.39, 16.78], [-8.47, 8.43, 8.37], [-6.29, 10.49, 10.49], [-6.29, 10.5, 8.38], [-4.2, 12.57, 10.49], [-4.18, 12.58, 8.38], [-2.12, 14.69, 10.5], [-8.47, 6.27, 10.54], [-6.29, 8.4, 12.6], [-6.29, 8.45, 10.57], [-4.2, 10.48, 12.59], [-4.18, 10.49, 10.49], [-2.1, 12.57, 12.58], [-2.1, 12.57, 10.5], [-0.01, 14.68, 12.57], [-6.3, 6.3, 12.62], [-4.19, 8.4, 14.68], [-4.18, 8.39, 12.59], [-2.1, 10.5, 14.67], [-2.09, 10.49, 12.59], [-0.01, 12.59, 14.67], [0.02, 12.58, 12.58], [2.09, 14.68, 14.54], [-4.2, 6.3, 14.66], [-2.08, 8.41, 16.73], [-2.1, 8.41, 14.66], [-0.01, 10.47, 16.78], [0.02, 10.5, 14.68], [2.09, 12.45, 16.78], [-8.4, 12.58, 8.39], [-6.28, 14.59, 10.46], [-6.28, 14.59, 8.3], [-4.23, 16.74, 10.47], [-8.4, 10.5, 10.47], [-6.3, 12.57, 12.59], [-6.31, 12.54, 10.48], [-4.19, 14.61, 12.6], [-4.19, 14.62, 10.47], [-2.07, 16.77, 12.6], [-8.41, 8.39, 12.59], [-6.29, 10.49, 14.69], [-6.31, 10.49, 12.6], [-4.2, 12.57, 14.69], [-4.21, 12.56, 12.59], [-2.13, 14.69, 14.66], [-2.04, 14.63, 12.6], [0.01, 16.79, 14.69], [-8.39, 6.3, 14.67], [-6.28, 8.38, 16.78], [-6.29, 8.4, 14.69], [-4.18, 10.48, 16.78], [-4.19, 10.5, 14.69], [-2.12, 12.6, 16.77], [-2.09, 12.61, 14.67], [-0.14, 14.69, 16.78], [0.08, 14.68, 14.75], [2.1, 16.93, 16.78], [-6.41, 6.29, 16.77], [-4.15, 8.45, 18.86], [-4.2, 8.39, 16.74], [-2.08, 10.57, 18.87], [-2.08, 10.59, 16.71], [0.01, 12.61, 18.88], [-1.87, 8.68, 18.63], [2.09, 14.7, 19.03], [-8.49, 14.69, 10.47], [-6.26, 16.75, 12.64], [-8.41, 12.59, 12.58], [-6.29, 14.68, 14.68], [-6.32, 14.64, 12.58], [-4.19, 16.77, 14.74], [-8.39, 10.49, 14.7], [-6.29, 12.58, 16.78], [-6.3, 12.57, 14.69], [-4.21, 14.67, 16.79], [-4.21, 14.61, 14.75], [-2.11, 16.8, 16.79], [-8.39, 8.34, 16.85], [-6.27, 10.5, 18.88], [-6.3, 10.47, 16.79], [-4.2, 12.59, 18.88], [-4.2, 12.57, 16.8], [-2.12, 14.69, 18.89], [-2.11, 14.69, 16.78], [0.0, 16.79, 18.89], [-8.42, 14.68, 14.67], [-6.29, 16.78, 16.78], [-8.38, 12.59, 16.77], [-6.29, 14.68, 18.88], [-6.29, 14.69, 16.79], [-4.2, 16.77, 18.86], [-8.39, 10.52, 18.86], [-6.3, 12.59, 20.97], [-6.3, 12.6, 18.87], [-4.19, 14.66, 20.96], [-4.2, 14.66, 18.86], [-2.1, 16.78, 20.98], [-8.39, 16.78, 16.8], [-6.28, 18.88, 18.86], [-8.39, 14.7, 18.89], [-6.27, 16.77, 20.97], [-6.3, 16.77, 18.88], [-4.17, 18.86, 20.88], [-8.4, 16.84, 21.02], [-6.18, 18.87, 23.05]]}}, "notes_on_the_results": {"doubts": ["At 74.0 eV the interstitial went so far that it ends nearer a periodic image of its vacancy than the vacancy itself."]}, "run_times": ["r²SCAN relaxation of the crystal's own cell in VASP (2 atoms): 26 s on 16 vCPUs (AMD EPYC).", "r²SCAN relaxation in VASP (184 atoms): 734 s on 32 vCPUs (AMD EPYC).", "a leg of a r²SCAN trajectory in VASP, 17 runs (184 atoms): 648 to 7,306 s each on 32 vCPUs (AMD EPYC, Intel Xeon).", "r²SCAN relaxation after a trajectory, in VASP (184 atoms): 1,645 s on 32 vCPUs (Intel Xeon).", "single points in VASP (r²SCAN, PBEsol, RPBE), 3 runs (184 atoms): 231 to 377 s each on 32 vCPUs (AMD EPYC).", "single point in VASP (r²SCAN), 7 runs (184 atoms): 350 to 1,288 s each on 32 vCPUs (AMD EPYC, Intel Xeon).", "single points in VASP (r²SCAN, HSE06), 3 runs (184 atoms): 2,213 to 2,432 s each on 32 vCPUs (AMD EPYC).", "r²SCAN single point in VASP, with Bader's charges by critic2 (184 atoms): 330 s on 32 vCPUs (AMD EPYC).", "RPBE relaxation of the crystal's own cell in VASP (2 atoms): 19 s on 16 vCPUs (Intel Xeon).", "RPBE relaxation in VASP (184 atoms): 225 s on 32 vCPUs (AMD EPYC).", "a leg of a RPBE trajectory in VASP, 6 runs (184 atoms): 2,633 to 6,613 s each on 32 vCPUs (AMD EPYC, Intel Xeon).", "RPBE relaxation after a trajectory, in VASP, 4 runs (184 atoms): 477 to 759 s each on 32 vCPUs (AMD EPYC, Intel Xeon)."]}